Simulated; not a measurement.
{"formula": "Li4HfVO6", "space_group": "C2", "property": "relaxed structure and formation energy", "method": {"name": "r²SCAN+U (U = 1 eV on V)", "program": "dft", "known_error": "On oxides and halides with a U in our tests, it missed measured formation enthalpies by 0.03 eV per atom and volumes by 1% on average. Its competing phases and elements may have used any of our builds. Put on one zero, their energies agreed within 0.13 meV per atom in nine of ten, but about one magnetic run in fifty ended in another state."}, "notes": ["A learned potential took the relaxation's first steps, and DFT finished it. No distortion of lower symmetry was looked for, except any that an order of spins or orbitals brings, so the crystal may be unstable against one.", "The values with spin–orbit coupling rest on a further run, with no atom moved and the spins started along c. All the others leave it out.", "The hull is built from a list of measured and predicted phases of these elements, in the same method. Most of those were relaxed by a learned potential and then loosely by DFT, which in a few left the potential's cell as it was.", "The energies of the metals with a U, and of O₂, F₂ and Cl₂, each have a shift that is fitted to measured formation enthalpies.", "A label such as Li1 counts that element's sites, in the structure's order.", "The formation energy is relative to bcc Li, hcp Hf, V's fitted energy and O₂'s fitted energy.", "Our list of phases has no other structure of this formula, so none was compared.", "Its gap is called direct or indirect in the zone of the magnetic cell, which is twice as large as the crystal's primitive cell and folds its bands.", "In our tests on six oxides and oxyhalides of Ti or V with one d electron, the gap in r²SCAN with a U was 0.1 to 0.7 eV too narrow in three, but about 0.8 too wide in the three whose measured gaps are only 0.1 to 0.2 eV.", "r²SCAN+U can choose the wrong magnetic order, or give one to a crystal that really has none.", "A U can give moments to a compound with one d electron that really has none, as it does the metal SrVO₃, and VO₂, whose ions really pair."], "caution": "Some of these results are doubtful; see the notes after them.", "structure": {"cell": {"a": 5.14, "b": 9.017, "c": 5.086, "beta": 108.63}, "sites": [["Li", "2a", 0, 0, 0], ["Li", "2a", 0, 0.3117, 0], ["Li", "2a", 0, 0.6778, 0], ["Li", "2b", 0, 0.1572, 0.5], ["Hf", "2b", 0, 0.4979, 0.5], ["V", "2b", 0, 0.8271, 0.5], ["O", "4c", 0.227, 0.6652, 0.7391], ["O", "4c", 0.2315, 0.8307, 0.2786], ["O", "4c", 0.2407, 0.9787, 0.733]], "relaxed_in": "r²SCAN+U (U = 1 eV on V)", "before_relaxation": {"source": "a calculated one from the Open Quantum Materials Database", "space_group": "C2", "cell": {"a": 5.149, "b": 8.961, "c": 5.112, "beta": 109.31}, "sites": [["Li", "2a", 0, 0, 0], ["Li", "2a", 0, 0.313, 0], ["Li", "2a", 0, 0.669, 0], ["Li", "2b", 0, 0.1574, 0.5], ["Hf", "2b", 0, 0.497, 0.5], ["V", "2b", 0, 0.8269, 0.5], ["O", "4c", 0.2316, 0.6645, 0.7412], ["O", "4c", 0.2319, 0.8303, 0.2768], ["O", "4c", 0.2458, 0.9811, 0.7362]]}}, "values": {"formation_energy_eV_per_atom": -2.741, "energy_above_hull_meV_per_atom": 46, "band_gap_eV": 1.42, "gap_is_direct": false, "least_direct_gap_eV": 1.46, "density_g_per_cm3": 5.25, "volume_Å3_per_atom": 9.31, "magnetic_order": "antiferromagnetic", "kind_of_order_is_decided_in_this_method": false, "net_moment_μB_per_formula_unit": 0.0, "formation_energy_with_spin_orbit_eV_per_atom": -2.74, "band_gap_with_spin_orbit_eV": 1.42, "dimensions_of_bonding": 3, "is_polar": true, "nearest_neighbours_Å": {"V–O": 1.88, "Li–O": 2.03, "Hf–O": 2.05}, "neighbours": {"Li1 and Li2": "6 O at 2.07 to 2.28 Å [LiO₆ octahedron, uneven bonds, angles 80 to 101°]", "Li3": "6 O (2 at 2.03, 2 at 2.06 and 2 at 2.39 Å) [LiO₆ octahedron, uneven bonds, angles 82 to 99°]", "Li4": "6 O (2 at 2.13, 2 at 2.14 and 2 at 2.15 Å) [LiO₆ octahedron, angles 81 to 96°]", "Hf": "6 O (4 at 2.05 and 2 at 2.11 Å) [HfO₆ octahedron, angles 79 to 94°]", "V": "6 O (2 at 1.88, 2 at 1.97 and 2 at 2.02 Å) [VO₆ octahedron]", "O1, O2 and O3": "1 V at 1.88 to 2.02 Å, 4 Li at 2.03 to 2.39 Å and 1 Hf at 2.05 to 2.11 Å"}, "shortest_distances_of_other_pairs_Å": {"Li–Li": 2.81, "Li–V": 2.88, "Li–Hf": 2.94, "Hf–V": 2.97}, "lowest_mixture_of_other_formulas": [{"formula": "Li2HfO3", "space_group": "C2/c", "share_of_atoms": 0.5, "formation_energy_eV_per_atom": -3.081, "structure_is_from": "the Materials Project"}, {"formula": "Li3VO4", "space_group": "Pmn2_1", "share_of_atoms": 0.333, "formation_energy_eV_per_atom": -2.5, "structure_is_from": "the Materials Project"}, {"formula": "LiVO2", "space_group": "R-3m", "share_of_atoms": 0.167, "formation_energy_eV_per_atom": -2.481, "structure_is_from": "the Materials Project"}], "energy_above_that_mixture_meV_per_atom": 46}, "notes_on_the_results": {"notes": ["The lowest orders that were compared lie within 1 meV per magnetic atom of each other, so in this method the crystal would order only below about 10 K, if at all, unless other pairs of spins couple more strongly.", "Through their 6 O, Li1 to Li3 each share edges with 8 Li, 2 Hf and 2 V, and corners with 2 Li (Li–O–Li 169 to 175°), 2 Hf and 2 V. Through its 6 O, Li4 shares edges with 6 Li, 3 Hf and 3 V, and corners with 6 Li (Li–O–Li 169 to 175°). Through its 6 O, Hf shares edges with 9 Li and 3 V, and corners with 6 Li. Through its 6 O, V shares edges with 9 Li and 3 Hf, and corners with 6 Li.", "The magnetic order is undecided, since the lowest states are too close to rank with confidence.", "The gap depends on the order: in r²SCAN+U and on the same k-points, another state, with a net moment of 1.0 μB per formula unit, has a gap that is 0.14 eV narrower.", "Occupations of the d shells' natural orbitals, out of 1 for each spin, with U = 1 eV on V: V, majority 0.99, 0.37, 0.30, 0.22, 0.21 and minority 0.32, 0.29, 0.18 × 2, 0.13.", "The electrons with a U may settle in several states, and this is the lowest that a search found in this cell."]}, "run_times": {"relaxation_and_ground_state": ["The learned potential PET-OMat, first guess at the structure, which DFT may not use (12 atoms): 8 s on 4 vCPUs (Intel Xeon).", "r²SCAN+U single point, 12 runs: from 13 s (12 atoms, 100 k-points, light settings) to 46 s (12 atoms, 100 k-points, spin-polarised) on 4 vCPUs, summing to 4.8 min.", "r²SCAN+U single point, 6 runs (spin-polarised): from 9 s (24 atoms, 50 k-points, light settings) to 46 s (24 atoms, 192 k-points) on 16 vCPUs (Intel Xeon), summing to 2.3 min.", "r²SCAN+U search for the lowest filling of the orbitals, 2 runs (spin-polarised, light settings): 11 s (24 atoms, 12 k-points) and 45 s (12 atoms, 3×3×3 k-mesh) on 4 vCPUs.", "r²SCAN+U relaxation (12 atoms, 100 k-points, spin-polarised, 7 steps): 13 s on 16 vCPUs (AMD EPYC).", "r²SCAN+U single point with band energies, 3 runs (24 atoms, spin-polarised): from 15 s (30 k-points, bands at 13 k-points) to 76 s (192 k-points, bands at 78 k-points) on 16 vCPUs (Intel Xeon), summing to 2.3 min.", "r²SCAN+U+SOC single point with band energies (24 atoms, 30 k-points, bands at 13 k-points): 26 s on 16 vCPUs (Intel Xeon).", "Together these used 1.8 vCPU-hours."]}}